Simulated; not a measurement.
{"formula": "SrAg4Au2", "space_group": "Cmmm", "property": "Bader charges", "method": {"name": "r²SCAN, with Bader's analysis of the density", "program": "our DFT code", "known_error": "In our tests on over 100 crystals, our DFT code's and VASP's mean charges of an element differed by 0.01 e in the median, and by about 0.3 e at most, in perchlorates, where our DFT code's match a calculation with all the electrons."}, "notes": ["A Bader charge is not an oxidation state: in a salt it's usually smaller, and in an alloy it also counts how the atoms share the space.", "Our own script averages the atoms' charges, and gives any maximum of the density on a bond between two like atoms of a non-metal or metalloid to those atoms.", "Electrons between the atoms, as in an electride, count as an atom's unless the density has a maximum there.", "The values leave out spin–orbit coupling."], "values": {"mean_charges_e": {"Sr": 1.46, "Ag": 0.0, "Au": -0.74}, "mean_basin_volumes_Å3": {"Sr": 18.8, "Ag": 18.9, "Au": 26.4}}, "structure": {"cell": {"a": 4.156, "b": 17.061, "c": 4.156}, "sites": [["Sr", "2a", 0, 0, 0], ["Ag", "4i", 0, 0.309, 0], ["Ag", "4j", 0, 0.1911, 0.5], ["Au", "4j", 0, 0.4205, 0.5]], "relaxed_in": "r²SCAN", "starting_structure": "a calculated one from the Alexandria database"}, "ground_state": {"method": "r²SCAN", "program": "our DFT code", "energy_above_hull_meV_per_atom": 39, "magnetic_order": "none"}, "run_times": {"this_property": ["Our DFT code, r²SCAN single point with Bader charges (7 atoms, 576 k-points): 26 s on 4 vCPUs (AMD EPYC)."]}}